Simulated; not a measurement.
{"fragment": "SiH3", "formula": "SiH3", "covered_by": "Cl*, 6 in the cell, or 6.0 a nm²", "face": "Rh(111)", "about": "Part of a network of reactions for the thermal atomic layer deposition of Rh on itself. The slab was cut from the crystal at rev-vdW-DF2's lattice (a = 3.811 Å), and is 6.6 Å thick, with its lowest 50% of atoms held. In rev-vdW-DF2's tests of this slab with Cl, CO and an adatom, a finer k-mesh than the energies' moved an energy of adsorption by up to 0.01 eV (0.6%), a wider cell (where the site was the same) by 0.04 eV (2.1%), and more held layers by 0.06 eV (3.0%), where the percentages are of those energies' mean size. The clean slab has no moment in rev-vdW-DF2, but r²SCAN+rVV10 has a magnetic state that is 3 meV an atom lower, which isn't used.", "method": "Plane-wave PAW DFT in our DFT code. rev-vdW-DF2 made the structures and vibrations, from starts that learned potentials proposed, and r²SCAN+rVV10, optB88-vdW and RPBE are single points on those structures. optB88-vdW is close kin to rev-vdW-DF2, so their agreement shows little. RPBE has no dispersion, so it binds large fragments too weakly, to the slab and to each other. A star marks what is adsorbed. Energies are electronic, with no zero-point energy unless they say so. PET-MAD ran with D3 dispersion. The slab is Rh64, with its lowest 32 atoms held, in a cell of 1.01 nm² by 22.5 Å, with a dipole correction. Its k-mesh is 2×2 shifted for structures and 3×3 shifted for energies, which are extrapolated from a Gaussian smearing of 0.2 eV. Each energy had a search for lower electronic states. rev-vdW-DF2's also tested for a magnet, and the other methods have spin only where it found one. In a bond or a structure the slab's atoms are marked (s) and the layer's (l), and z is from the slab's highest atom under the layer alone. Atoms count as bonded within 1.22 times the sum of their covalent radii plus 0.1 Å, and hollows of different stacking aren't told apart. Wavenumbers are with the slab held still, so by the reduced mass the stretch of a bond to one of its atoms is too low, by up to about half where that atom is much the lighter. The layer is held still too, so the stretch of a heavy atom's bond to one of its light atoms can be several times too low. The layer's copies are spectators, and whatever the equation names is added to them. Every structure has that same count, which stay whole on the slab but are arranged anew, and its energy is taken against the layer alone, as its own search arranged it, which needn't be the lowest way. What is added can squeeze the spectators into the rest of a small cell, which can cost more than on a wide face at this coverage. Only a metal atom that is added, bare or in a complex, may bond to spectators, and not if one of its ligands is their like. Any other bond to one counts as another species, and so as another step. Whether such a layer would form, or last at a process's temperature, isn't tested here.", "the_layer_alone_in_rev-vdW-DF2": {"copies_by_their_bonds": {"Cl to 3 Rh": 4, "Cl to 2 Rh": 2}}, "known_errors": ["Against 9 binding energies of H, O and small molecules on Ru, Rh and Ir, derived from measurements, the mean absolute error was 0.33 eV (29% of the mean size) in rev-vdW-DF2, 0.49 (43%) in r²SCAN+rVV10, 0.33 (29%) in optB88-vdW and 0.29 (25%) in RPBE. In rev-vdW-DF2, all of them were too strong. RPBE's error is mostly that of NH₃ and two alkanes, which it binds too weakly or not at all. In rev-vdW-DF2, 7 differences between them of over 0.2 eV (0.61 on average) were 25% off, and 100% had the right sign. So rev-vdW-DF2 missed our pass mark (0.2 eV and 25%, with differences under 50% off and 85% right in sign). Trends between faces are barely tested. No measured case had a halogen, a precursor or a large ligand, or was on Mo or a compound.", "That check is of clean faces. Among spectators only two values were checked, water's binding among O on Ru and CO's barrier to burning among O on Rh (with 0.44 of a layer, against the measured 0.5), and the mean absolute error was 0.18 eV (20% of the mean size) in rev-vdW-DF2, 0.33 (37%) in r²SCAN+rVV10, 0.18 (21%) in optB88-vdW and 0.27 (30%) in RPBE. These are too few for a pass.", "A lower arrangement may exist. A fragment that is no step's reactant has seldom had such a start.", "Of 161 random states and tops on covered faces, a search twice as long from another seed found one lower by over 0.1 eV for 29 (18%), by 1.12 eV at most, and only a higher one for 25. It found one for 1 of the 2 that had none.", "In 14 random cases with no spin in the narrower cells, VASP's r²SCAN+rVV10 gave the saddles' heights over their two ends within 0.008 eV of this program's on average (1.0% of their mean size), and 0.04 eV at worst."], "search": "The learned potential PET-MAD relaxed 72 starts, and then 32 changes to the lowest. Some were set aside, as it bonded to a spectator (17 starts); it broke up (1 start). Another learned potential relaxed the lowest again. DFT relaxed 4 of the proposed structures.", "reaction": "SiH4(g) → SiH3* + 0.5 H2(g)", "its_energy_eV": {"covered": {"rev-vdW-DF2": -1.74, "r²SCAN+rVV10": -2.06, "optB88-vdW": -1.58, "RPBE": -0.95, "range": "1.11 eV, 70% of their mean size (0.48 eV without RPBE)", "signs": "agree"}}, "in_rev-vdW-DF2": {"bonded": "Si to 3 Rh; H to 1 Rh (×2)", "bonds_to_the_slab_Å": {"Si1–Rh(s)": [2.28, 2.29, 2.31], "H2–Rh(s)": [1.62], "H3–Rh(s)": [1.61]}, "own_bonds_Å": {"Si1–H4": 1.49}, "bader_charge_e": 0.95, "bader_charges_e": {"Si1": 1.81, "H2": -0.13, "H3": -0.13, "H4": -0.59}, "work_function_eV": {"the_layer_alone": 5.45, "with_it": 5.43}, "wavenumbers_cm-1": "206 222 296 348 388 418 450 584 648 1857 1872 2173", "to_the_nearest_spectators_Å": ["H3–Cl(l) 3.01", "H2–Cl(l) 3.14", "Si1–Cl(l) 3.40"], "structure_Å": "Si1 0.00 0.00 1.70; H2 -0.09 1.95 1.62; H3 -1.68 -1.07 1.63; H4 0.09 -0.06 3.18; Rh(s) -1.35 -0.87 0.06; Rh(s) 1.42 -0.84 0.08; Rh(s) 0.04 1.58 0.05; Cl(l) -4.14 0.64 1.86; Cl(l) -2.58 3.82 1.98; Cl(l) 2.93 -1.71 1.87"}, "notes": ["On the clean face it relaxed to 3 H* + Si*."], "doubts": ["Some of these results are doubtful; see the notes after them."], "notes_on_the_results": {"doubts": ["In rev-vdW-DF2 1 of 4 starts of SiH3* didn't stay as they were. The lowest of those became SiH2* + H*, 0.01 eV below the given state, which may be short-lived."]}, "run_times": ["a search for a fragment's layers with the learned potential PET-MAD (80 atoms): 1,320 s on 16 vCPUs (AMD EPYC).", "anneals by molecular dynamics, and relaxations with a learned potential, and not DFT (70 atoms): 82 s on one shared H100.", "relaxations with a learned potential, and not DFT, 2 runs (70 to 74 atoms): 1 s each on one shared H100.", "rev-vdW-DF2 relaxation of a slab in our DFT code, 8 runs (70 to 74 atoms): 43 to 280 s each on 16 vCPUs (AMD EPYC, Intel Xeon).", "rev-vdW-DF2 single point on a slab in our DFT code, with a search for lower electronic states, 3 runs (70 to 74 atoms): 22 to 442 s each on 16 vCPUs (AMD EPYC, Intel Xeon).", "a search for a fragment's poses with the learned potential PET-MAD (68 atoms): 138 s on 16 vCPUs (AMD EPYC).", "a search for a fragment's poses among spectators with the learned potential PET-MAD (74 atoms): 369 s on 16 vCPUs (Intel Xeon).", "r²SCAN+rVV10 single point on a slab in our DFT code, with a search for lower electronic states, 2 runs (70 to 74 atoms): 106 to 171 s each on 16 vCPUs (AMD EPYC).", "optB88-vdW single point on a slab in our DFT code, with a search for lower electronic states, 2 runs (70 to 74 atoms): 40 to 50 s each on 16 vCPUs (AMD EPYC).", "RPBE single point on a slab in our DFT code, with a search for lower electronic states, 2 runs (70 to 74 atoms): 27 to 55 s each on 16 vCPUs (AMD EPYC, Intel Xeon).", "rev-vdW-DF2 force constants of an adsorbate by finite differences in our DFT code (74 atoms): 364 s on 16 vCPUs (Intel Xeon)."]}